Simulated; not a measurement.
{"material": "amorphous Sb₂₅Te₆₆Se₉", "family": "chalcogenide glasses", "design": {"Ge": 0, "As": 0, "Sb": 25, "Si": 0, "Ga": 0, "chalcogens": {"Te": 88, "Se": 12}}, "nominal_atomic_percent": {"Sb": 25, "Te": 66.0, "Se": 9.0}, "method": "One small cell of this glass, which a learned potential quenched from the melt. r²SCAN-D3 in the DFT code relaxed the atoms without spin, in a cell whose volume the potential had set, and HSE06 was run on the result. A gap lies between a cell's highest filled and lowest empty levels at Γ. The gap without tail states leaves about four orbitals per hundred atoms out of each band. The formation energy is from the elements' crystals, with no correction. The quench is many orders of magnitude faster than any real melt's, and the glass has no hydrogen or pores, so a deposited film may be denser or lighter. This composition may crystallise or unmix when it is really melted. In tests r²SCAN-D3 lowered the potential's resting cells by 20 to 75 meV/atom, so the potential's structures are approximate. No glass with Sb and without Ge was compared with measurements. In such selenides this potential has given Sb four Se at 2.72 Å, where measured Ge–Ga–Sb–Se glasses have three at 2.58 Å, so this network may be its artefact.", "check_against_measurements": "None of these values has been checked against measurements.", "atoms_in_the_cell": {"Sb": 20, "Se": 7, "Te": 53}, "shows_crystalline_order": false, "formation_energy_ev_per_atom": 0.016, "r2scan_gap_ev": 0.333, "r2scan_gap_without_tail_states_ev": 0.793, "hse06_gap_ev": 0.439, "hse06_gap_without_tail_states_ev": 1.051, "relaxation": {"converged": true, "steps": 22, "energy_change_ev": -3.105, "largest_force_left_ev_per_angstrom": 0.058}, "structure_from_the_learned_potential": {"cubic_cell_side_angstrom": 13.963, "positions_angstrom": {"Sb": [[3.157, 4.829, 6.816], [2.085, 11.001, 2.693], [0.716, 7.673, 13.23], [3.681, 7.203, 10.553], [11.55, 11.889, 5.548], [13.117, 13.813, 2.064], [1.635, 4.842, 2.861], [0.67, 3.235, 13.307], [5.169, 10.203, 13.251], [13.92, 5.253, 9.777], [8.224, 7.44, 2.02], [5.738, 12.578, 10.203], [2.999, 0.992, 2.951], [0.319, 9.376, 9.187], [9.261, 4.151, 13.961], [8.033, 7.955, 12.032], [3.642, 0.839, 7.416], [10.021, 1.543, 8.211], [9.037, 12.843, 1.342], [7.833, 13.197, 5.423]], "Se": [[1.573, 6.934, 8.408], [5.108, 12.761, 12.751], [7.756, 10.108, 13.533], [1.754, 5.106, 11.749], [7.34, 4.947, 1.603], [13.318, 9.521, 0.591], [13.265, 11.503, 3.246]], "Te": [[1.927, 1.255, 11.498], [1.8, 13.372, 0.743], [2.657, 12.692, 9.535], [13.559, 13.052, 7.196], [5.653, 1.631, 9.393], [5.114, 10.475, 2.339], [12.273, 7.995, 4.046], [5.325, 6.626, 3.744], [1.604, 8.591, 4.402], [1.663, 2.86, 8.122], [5.084, 5.267, 8.87], [10.207, 7.067, 13.869], [6.05, 13.191, 2.676], [1.949, 9.734, 11.609], [11.709, 5.008, 7.212], [7.388, 4.743, 11.507], [9.443, 4.729, 9.558], [11.503, 2.534, 5.907], [6.701, 2.143, 2.599], [12.595, 1.338, 9.947], [9.537, 6.422, 4.324], [0.655, 2.324, 3.893], [2.499, 12.801, 4.834], [12.742, 11.885, 9.588], [8.419, 10.213, 4.739], [9.581, 12.653, 7.744], [11.807, 10.431, 12.684], [7.747, 1.5, 0.035], [13.701, 5.867, 5.307], [4.446, 2.288, 11.964], [3.273, 3.438, 0.862], [3.059, 7.537, 1.18], [10.198, 0.354, 3.49], [8.688, 12.521, 11.018], [11.309, 3.412, 2.023], [5.701, 9.441, 10.182], [5.532, 12.112, 6.797], [6.91, 9.609, 7.397], [11.538, 13.13, 13.636], [4.971, 6.717, 13.244], [4.093, 8.435, 5.595], [9.743, 9.133, 10.037], [4.628, 2.688, 5.25], [7.588, 1.958, 6.568], [8.68, 7.226, 8.277], [12.0, 3.382, 11.689], [13.248, 5.394, 1.229], [2.662, 10.506, 7.737], [8.77, 1.276, 11.081], [10.063, 10.247, 2.48], [12.514, 7.473, 11.017], [7.138, 5.628, 5.628], [12.01, 9.249, 6.583]]}}, "structure_relaxed_by_dft": {"cubic_cell_side_angstrom": 13.963, "positions_angstrom": {"Sb": [[2.96, 4.837, 6.887], [2.286, 11.042, 1.662], [0.453, 7.825, 13.475], [3.981, 6.705, 10.333], [11.848, 12.281, 5.856], [12.969, 0.712, 2.143], [1.681, 4.792, 3.017], [0.57, 3.144, 13.485], [5.372, 10.278, 13.199], [0.055, 5.184, 10.122], [8.362, 7.727, 1.898], [5.614, 12.382, 9.852], [2.946, 0.968, 2.866], [0.326, 9.398, 9.574], [9.236, 4.257, 13.602], [8.083, 7.939, 11.853], [3.414, 0.762, 7.336], [9.773, 1.57, 8.291], [9.022, 13.177, 1.047], [7.562, 13.123, 5.39]], "Se": [[1.863, 6.814, 8.751], [5.267, 12.759, 12.456], [7.964, 10.196, 13.289], [1.739, 5.094, 12.132], [7.061, 5.395, 1.11], [12.979, 9.769, 0.719], [13.502, 12.076, 3.71]], "Te": [[1.693, 1.355, 11.255], [1.896, 13.618, 0.521], [2.703, 12.431, 9.69], [13.639, 13.437, 7.697], [5.576, 1.455, 9.283], [5.075, 10.762, 2.05], [12.284, 8.52, 4.126], [5.459, 6.445, 3.9], [1.642, 8.356, 4.527], [1.506, 2.89, 8.427], [5.288, 4.928, 8.643], [10.232, 7.19, 13.75], [6.25, 13.769, 2.789], [2.039, 9.584, 11.883], [12.103, 4.466, 7.242], [7.736, 4.497, 11.183], [9.84, 4.609, 9.123], [11.349, 2.231, 5.868], [7.154, 2.486, 2.816], [12.484, 1.392, 10.068], [9.711, 6.339, 3.971], [0.605, 2.038, 4.152], [2.059, 12.021, 4.369], [12.994, 11.944, 10.052], [7.955, 10.236, 4.392], [9.441, 12.507, 7.893], [11.596, 10.786, 12.711], [7.616, 1.685, 0.126], [0.085, 6.223, 5.585], [4.297, 2.108, 11.805], [3.249, 3.307, 1.121], [3.177, 7.236, 1.775], [10.228, 0.417, 3.273], [8.834, 12.206, 10.661], [11.384, 3.191, 2.217], [5.559, 9.17, 9.83], [5.049, 12.266, 6.358], [6.845, 9.417, 7.316], [11.407, 13.48, 13.395], [5.125, 6.61, 13.687], [4.151, 7.998, 5.855], [9.768, 8.938, 9.813], [4.267, 2.666, 5.361], [7.389, 1.92, 6.695], [8.607, 7.235, 7.894], [11.965, 3.502, 11.874], [13.246, 5.237, 1.431], [2.354, 10.472, 7.751], [8.558, 1.042, 11.088], [10.236, 10.293, 2.856], [12.53, 7.449, 11.391], [7.541, 5.226, 5.365], [11.992, 9.534, 6.658]]}}, "run_times": ["a learned potential's quench at 0.5 K/ps in LAMMPS, 4 melts to a run, 4 runs (400 atoms): 3,754 to 7,328 s each on 4 vCPUs (AMD EPYC, Intel Xeon).", "a learned potential's quench of 6 small cells in LAMMPS (80 atoms): 258 s on 4 vCPUs (AMD EPYC).", "r²SCAN-D3 relaxation, 6 runs (79 to 82 atoms): 245 to 904 s each on 16 vCPUs (AMD EPYC, Intel Xeon).", "r²SCAN-D3 single point, 6 runs (79 to 82 atoms): 11 to 19 s each on 16 vCPUs (AMD EPYC, Intel Xeon).", "HSE06 single point, 6 runs (79 to 82 atoms): 32 to 77 s each on 16 vCPUs (AMD EPYC, Intel Xeon)."]}